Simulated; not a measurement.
{"formula": "CaLaSeS", "space_group": "R3m", "property": "relaxed structure and formation energy", "method": {"name": "r²SCAN+rVV10", "program": "dft"}, "notes": ["A learned potential took the relaxation's first steps, and DFT finished it. No distortion of lower symmetry was looked for, except any that an order of spins or orbitals brings, so the crystal may be unstable against one.", "The hull is built from a list of measured and predicted phases of these elements, in the same method. Most of those were relaxed by a learned potential and then loosely by DFT, which in a few left the potential's cell as it was.", "The states at the Fermi level are averaged over about 0.1 eV.", "Our list of phases has no other structure of this formula, so none was compared."], "values": {"formation_energy_eV_per_atom": -2.331, "energy_above_hull_meV_per_atom": 71, "cohesive_energy_eV_per_atom": 5.39, "band_gap_eV": 0.0, "states_at_fermi_level_per_eV_per_atom": 0.41, "unenhanced_sommerfeld_coefficient_mJ_per_K2_per_mol_of_atoms": 0.97, "density_g_per_cm3": 4.74, "volume_Å3_per_atom": 25.4, "magnetic_order": "none", "dimensions_of_bonding": 3, "is_polar": true, "nearest_neighbours_Å": {"Ca–S": 2.85, "Ca–Se": 2.94, "La–S": 2.95}, "neighbours": {"Ca": "3 S at 2.85 Å and 3 Se at 2.94 Å [CaS₃Se₃ octahedron]", "La": "3 S at 2.95 Å and 3 Se at 3.04 Å [LaS₃Se₃ octahedron, angles 86 to 93°]", "Se": "3 Ca at 2.94 Å and 3 La at 3.04 Å", "S": "3 Ca at 2.85 Å and 3 La at 2.95 Å"}, "lowest_mixture_of_other_formulas": [{"formula": "CaSe", "space_group": "Fm-3m", "share_of_atoms": 0.5, "formation_energy_eV_per_atom": -2.337, "structure_is_from": "the Materials Project"}, {"formula": "LaS", "space_group": "Fm-3m", "share_of_atoms": 0.5, "formation_energy_eV_per_atom": -2.466, "structure_is_from": "the Materials Project"}], "energy_above_that_mixture_meV_per_atom": 71}, "structure": {"cell": {"a": 4.128, "c": 20.652}, "sites": [["Ca", "3a", 0, 0, 0], ["La", "3a", 0, 0, 0.4927], ["Se", "3a", 0, 0, 0.2504], ["S", "3a", 0, 0, 0.742]], "relaxed_in": "r²SCAN+rVV10", "before_relaxation": {"source": "a calculated one from the Alexandria database", "space_group": "R3m", "cell": {"a": 4.15, "c": 20.789}, "sites": [["Ca", "3a", 0, 0, 0], ["La", "3a", 0, 0, 0.4921], ["Se", "3a", 0, 0, 0.2495], ["S", "3a", 0, 0, 0.7423]]}}, "notes_on_the_results": {"notes": ["Through its 3 Se and 3 S, Ca shares edges with 6 Ca and 6 La, and corners with 6 La. Through its 3 Se and 3 S, La shares edges with 6 Ca and 6 La, and corners with 6 Ca.", "The formation energy is relative to fcc Ca, double hcp La, trigonal Se and orthorhombic S₈.", "No lower state came from starting with parallel or opposed spins. The first, coarse run had moments, which died in the relaxation."], "on_the_method": {"known_error": "On compounds with a large volume per atom in our tests, it missed measured formation enthalpies by 0.06 eV per atom and volumes by 1.7% on average. Its competing phases and elements may have used any of our builds. Put on one zero, their energies agreed within 0.13 meV per atom in nine of ten, but about one magnetic run in fifty ended in another state."}}, "run_times": {"relaxation_and_ground_state": ["The learned potential PET-MAD, first guess at the structure, which DFT may not use (4 atoms): 12 s on 4 vCPUs (AMD EPYC).", "r²SCAN+rVV10 single point, 6 runs: from 8 s (4 atoms, 108 k-points, spin-polarised) to 14 s (8 atoms, 196 k-points, spin-polarised, light settings) on 4 vCPUs (AMD EPYC), summing to 67 s.", "r²SCAN+rVV10 single point, 2 runs (8 atoms, 196 k-points, spin-polarised, light settings): 10 to 11 s each on 16 vCPUs (AMD EPYC).", "r²SCAN+rVV10 relaxation, 3 runs (4 atoms, 5 steps): from 11 s (392 k-points, spin-polarised) to 18 s (2,048 k-points) on 16 vCPUs (AMD EPYC), summing to 40 s.", "r²SCAN+rVV10 single point with band energies (4 atoms, 500 k-points, bands at 213 k-points): 16 s on 4 vCPUs (AMD EPYC).", "Together these used 23 vCPU-minutes."]}}